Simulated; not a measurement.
{"formula": "FeNi9Ge2", "space_group": "P4/mmm", "property": "magnetocrystalline anisotropy and orbital moments", "method": {"name": "r²SCAN with spin–orbit coupling, in the projected form, by second variation, summed by tetrahedra", "program": "dft", "known_error": "On 20 ferromagnetic metals in our tests, given their measured structures and orders, it had the measured easy direction for 16 and the anisotropy constant within a factor of two for 10, but another order can reverse its sign. r²SCAN has no unique form for spins that can tilt. On 60 random magnets with small cells, in the DFT code but with smearing, older PAW data and coarser k-meshes, the spin–orbit part in its multicollinear form, which we trust less, differed from the projected form's by a median of 21%, and had the other sign for 6. In the projected form, second variation came within 10% of self-consistent runs for 56 of the 58 of those that had both."}, "notes": ["These values belong to the calculated collinear order, which may well not be the real one, and another order would have others.", "The anisotropy is for 0 K, and includes the dipolar energy. We haven't tested the orbital moments against measurements.", "An element's sites are numbered as they come in the structure.", "The remaining notes are on the crystal's structure and ground state.", "r²SCAN puts the magnetic metals Cr, Fe and Co too low in energy beside many of their compounds, so one that has been made can seem unstable, most of all where that element is among its competing phases.", "r²SCAN can give a metal moments that are too large, or that the real one lacks, and can choose the wrong order."], "caution": "Some of these results are doubtful; see the notes after them.", "structure": {"cell": {"a": 3.536, "c": 10.551}, "sites": [["Fe", "1a", 0, 0, 0], ["Ni", "1c", 0.5, 0.5, 0], ["Ni", "2e", 0, 0.5, 0.5], ["Ni", "2h", 0.5, 0.5, 0.3334], ["Ni", "4i", 0, 0.5, 0.1639], ["Ge", "2g", 0, 0, 0.3328]], "relaxed_in": "r²SCAN", "starting_structure": "a calculated one from the Alexandria database"}, "values": {"anisotropy_constant_MJ_per_m3": -0.061, "anisotropy_energy_meV_per_magnetic_atom": -0.0084, "easy_plane_at_right_angles_to": "c", "direction_is_clear_of_the_k_point_error": false, "spin_magnetisation_T": 0.56, "orbital_moments_μB": {"spins along c": {"Fe": 0.05, "Ni1": 0.042, "Ni2": 0.002, "Ni3": 0.007, "Ni4": 0.034}, "spins along a": {"Fe": 0.048, "Ni1": 0.042, "Ni2": 0.0, "Ni3": 0.014, "Ni4": 0.032}}}, "ground_state": {"method": "r²SCAN", "program": "dft", "energy_above_hull_meV_per_atom": 12, "magnetic_order": "ferromagnetic", "kind_of_order_is_decided_in_this_method": false}, "notes_on_the_results": {"notes": ["Spin–orbit coupling is added to the collinear state by second variation. In r²SCAN the spin moments within atomic spheres are Fe 3.25, Ni1 0.79, Ni2 −0.04, Ni3 0.23, Ni4 0.60 μB. The magnetic atoms are taken to be those of Fe, Ni1 and Ni4.", "The spins come out lying in the plane at right angles to c. Along c they cost 0.0084 meV per magnetic atom more, so K = −0.061 MJ/m³, to within about 0.033 from the k-points and how they are summed. K is too near its error, so which direction is easier isn't settled.", "In meV per magnetic atom, the energy along a less that along c is made of +0.0103 from spin–orbit coupling in second variation with smearing, +0.0001 from removing the smearing and −0.0188 from the dipolar fields between the atoms (without a sample's shape). Half the change in each element's spin–orbit energy is Fe +0.0047, Ni +0.0026, Ge +0.0036. That splits what two elements cause together equally between them, and would add up to the first part if second order were exact.", "Orbital moments are means over a site's atoms, projected on orthogonalised (Löwdin) atomic orbitals, in second variation, and positive where parallel to the atom's spin.", "The anisotropy field 2|K|/M would be 0.276 T, but no field, magnetic hardness or energy product is given as a value, since K's sign isn't settled.", "The dipolar part is summed over the spin density of the run without spin–orbit coupling. It leaves out each atom's field on itself, taking an atom to be all the points that lie nearest to it. With touching spheres as the atoms, it would be −0.0187 meV per magnetic atom, in place of −0.0188.", "In its projected form, r²SCAN sees the spin density only along the direction that is being tested, so a tilt of the spins away from that direction has no exchange field.", "The finest k-mesh has 2,304 points. The directions' energies are summed on it by tetrahedra, which have no smearing but converge more slowly with the k-mesh. The density, the spin and orbital moments and the elements' shares have a Gaussian smearing of 0.1 eV. The PAW data and the cutoff, of 561 eV, are the defaults of the DFT code.", "The remaining notes are on the crystal's structure and ground state.", "The magnetic order is undecided, since the lowest states are too close to rank with confidence."]}, "run_times": {"this_property": ["r²SCAN single point (12 atoms, 288 k-points, spin-polarised): 32 s on 4 vCPUs (Intel Xeon).", "NumPy and SciPy, dipolar sum over the spin density: 8 s on 4 vCPUs (Intel Xeon).", "r²SCAN single point with force-theorem magnetic anisotropy, continued from the converged state (12 atoms, 288 k-points, 2,304-point k-mesh for the non-self-consistent bands, spin-polarised): 5.2 min on 4 vCPUs (Intel Xeon).", "Together these used 24 vCPU-minutes."]}}